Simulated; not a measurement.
{"formula": "BaY(BO3)2", "space_group": "C2/c", "property": "magnetic ground state among collinear orders", "method": {"name": "r²SCAN", "program": "dft", "known_error": "On oxides and halides that come out as metals without a U in our tests, it told rightly whether a magnet has a net moment or is an antiferromagnet in 25 of 44, and gave moments to 32 of 38 that have no magnetic order."}, "notes": ["The moments are spins alone, and a site's is that within a sphere whose radius is about 0.4 of its atom's shortest bond.", "A label such as O1 counts that element's sites, in the structure's order.", "Without a U, r²SCAN can turn an insulating oxide or halide with moments into a metal.", "r²SCAN can give a metal moments that are too large, or that the real one lacks, and can choose the wrong order."], "caution": "Some of these results are doubtful; see the notes after them.", "structure": {"cell": {"a": 8.376, "b": 9.909, "c": 6.867, "beta": 110.1}, "sites": [["Ba", "4e", 0, 0.1378, 0.25], ["Y", "4e", 0, 0.5888, 0.25], ["B", "8f", 0.2397, 0.3765, 0.2538], ["O", "8f", 0.0835, 0.3839, 0.0989], ["O", "8f", 0.1722, 0.2416, 0.7081], ["O", "8f", 0.2101, 0.0135, 0.6209]], "relaxed_in": "r²SCAN", "starting_structure": "a calculated one from the Alexandria database"}, "values": {"magnetic_order": "ferromagnetic", "kind_of_order_is_decided_in_this_method": true, "net_moment_μB_per_formula_unit": 1.0, "magnetisation_T": 0.087, "site_moments_μB": {"O1": 0.1, "O2": 0.15, "O3": 0.1}, "spin_polarisation_at_fermi_level_percent": -99, "whole_band_gap_of_the_insulating_spin_eV": 6.08, "list_of_orders": [{"order": "parallel spins", "energy_meV_per_magnetic_atom": 0}, {"order": "no moments", "energy_meV_per_magnetic_atom": 10.4}]}, "ground_state": {"method": "r²SCAN", "program": "dft", "energy_above_hull_meV_per_atom": 102}, "notes_on_the_results": {"notes": ["By their coarse meshes of k-points, the list's energies can be several meV off.", "The polarisation is averaged over about 0.1 eV, and is negative since it favours the minority spin.", "This is the lowest state found from ten collinear starts. The list's distances and energies, per O, are from rougher runs with fewer k-points, on the structure relaxed from parallel spins. With the two compared states relaxed and with the full k-points, the best other state lies 10.0 meV per O higher.", "It is a half-metal, with its gap in the majority spin."]}}